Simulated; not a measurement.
{"title": "PF₅ breaking the last Si–O back bond of (*O)SiF₃, on amorphous SiO₂ with 4.1 OH per nm² (after 2 HF), at site 1", "sort": "cleavage of the last back bond", "process": "chemical etching, by neutral molecules or atoms in a vacuum, with no ions, light or solvent", "equation": "(*O)SiF₃ + PF₅(g) → *OPF₄ + SiF₄(g)", "notation": "A star marks an atom that is bound to the rest of the solid, a dot a dangling bond, and (g) one molecule or atom in the gas.", "surface": "amorphous SiO₂ with 4.1 OH per nm². On the reacting Si atom, F took the place of OH. The surface had already been through (*O)₃SiF + HF(g) → (*O)₂SiF₂ + *OH. Then came (*O)₂SiF₂ + HF(g) → (*O)SiF₃ + *OH. Each earlier step gave the lowest such product that a search found, whatever its barrier. The values are those of this slab's site 1 alone, and a glass's other sites can differ widely, even with the same formula.", "molecules": ["PF₅, phosphorus pentafluoride"], "series": [{"series": "A molecule breaks one of a surface atom's bonds (the proton's relay: none; the surface: amorphous SiO₂ with 4.1 OH per nm²; the site: 1; the bond: to *O (a back bond); the atom's end groups: F₃; the atom's bonds to the solid: 1; the earlier steps: 2 × HF)", "what_changes": "the etchant", "here": "PF₅"}, {"series": "A molecule breaks one of a surface atom's bonds (the etchant: PF₅; the proton's relay: none; the atom's end groups: F₃; the atom's bonds to the solid: 1; the earlier steps: 2 × HF; the kind of bond: one to the solid)", "what_changes": "the surface and its site", "here": "amorphous SiO₂ with 4.1 OH per nm²; site 1; (*O)SiF₃; bond to *O (a back bond)"}, {"series": "A molecule breaks one of a surface atom's bonds (the etchant: PF₅; the proton's relay: none; the surface: amorphous SiO₂ with 4.1 OH per nm²; the site: 1; the atom's end groups at first: F; the kind of bond: one to the solid; the earlier steps' gas: HF)", "what_changes": "the number of earlier steps on that atom", "here": "2, (*O)SiF₃, bond to *O (a back bond)"}], "method": {"slab": "The slab was cut from a glass that the learned potential PET-MAD-S 1.6 quenched from the melt, and that r²SCAN+rVV10 relaxed to zero stress. Its lower part is held, and the cut bonds there are capped with H or OH. That potential chose which silanols to condense, and annealed the top, and r²SCAN+rVV10 then chose among several forms. For this record DFT relaxed all but the 34 held atoms of the slab's 104 (Si₂₉H₁₃O₅₉F₃), in a periodic cell of 12.05 by 12.04 Å at 91° (1.45 nm²) that is 27.5 Å high. The cell's sides and the held atoms' places were set beforehand, with our DFT code, another plane-wave PAW code.", "dft": "Plane-wave PAW DFT in VASP 6.6.1, with a cutoff of 500 eV, the Γ point alone, Gaussian smearing of 0.01 eV and a dipole correction. Each gas is one molecule in a box, at the same cutoff. The PAW datasets are VASP's F_GW_new, H_GW, O_GW_new, P_h and Si, whose projectors are applied in real space on slabs. Structures were converged on r²SCAN+rVV10's own forces, to 0.03 eV/Å unless a doubt says otherwise, by our optimiser, in which a learned potential only chooses the next point. Each energy is then a single point from a fresh start, with its total moment held at a whole number. Where a closed shell on a slab had orbitals that polarise easily, or a narrow gap, a start with opposed moments was tried too, and a triplet if that won, if the gap was narrow or, in r²SCAN+rVV10, if one atom had filled and empty levels close together. A molecule with a small gap was tried at other total moments. Other methods began from r²SCAN+rVV10's moments, and on a slab kept an open shell's total. The lowest state is given, and that search can miss a lower one. The values in HSE06-D3(BJ), rev-vdW-DF2 and RPBE are such single points on r²SCAN+rVV10's structures, and not those methods' own minima or saddles. RPBE has no dispersion term, so can put a state that dispersion binds, as it does a large adsorbed molecule, far too high. Short launches in RPBE start each run, seed its spins, and print the charges of r²SCAN+rVV10's orbitals, which they then hold still. Their energies and forces, of which VASP can warn, aren't used. HSE06's exact exchange is on VASP's coarser grid (PRECFOCK = Fast), which by an estimate puts about 1% of such cases off by 0.02 to 0.05 eV, or over 10% of a small value.", "search": "Paths were searched with the potential PET-MAD (PET-MAD-S 1.6, learned from r²SCAN without spin), with D3(BJ) added. From 1 choice of reacting atoms it relaxed 205 poses with the bonds half made, tried to climb from 29 of them to saddles, and drove the bonds from 16 other starts, and found 38 paths, repeats included. 6 of the lowest paths were then tried in DFT. The record gives one that runs downhill from the gas if there is one, and otherwise the lowest, preferring those without side reactions. Each saddle has a negative curvature in DFT, and was followed down on both sides. A lower path, or another reaction altogether, may exist. Any barrier between the gas and the path's start wasn't searched for in DFT. Beside those counts, a second search from 36 new starts, with another learned potential, offered DFT one further path. The lowest product was also sought by a second search, from new starts.", "clusters": "A value “on a cluster” is the slab's in HSE06-D3(BJ), plus the named method's less HSE06-D3(BJ)'s on H3F8OPSi2, which is cut from each structure around the reacting atoms, with H on its 3 cut bonds. A gas is its own cluster. Those runs are PySCF's, all-electron and scalar-relativistic (X2C), with density fitting and no counterpoise correction. The functionals are in x2c-TZVPPall with added diffuse functions, and the VV10 and rVV10 terms are evaluated on densities that were converged without them. Whatever the cluster leaves out, such as most of a molecule's binding by dispersion, stays the hybrid's. As a test of the cut, the change from r²SCAN+rVV10 to HSE06-D3(BJ) in the barrier differs by 0.01 eV between cluster and slab, or 1% of that value. In six steps of deposition, ωB97M-V's values on a cluster lay a mean 0.07 eV (6%) from its values on the whole slab in our DFT code, mostly binding more, and 0.19 eV (25%) for one adsorption.", "zero_point_terms": "They are harmonic, from the vibrations of 12 atoms at and around the reacting bonds, with all the others held. DFT's are from central differences of 0.03 Å, which soften the turning of an X–H, so that a free H₂'s or HF's reads up to about 200i cm⁻¹. "}, "known_errors": ["Where 17 saddles from the same search were set against experiments, mostly for small molecules on silicon and metals, r²SCAN+rVV10's energy from the gas was off by 0.38 eV on average (70% of their mean size), and too low in 16. Against seven measured activation energies of eliminations from silanes, halodisilanes and germanes in the gas, r²SCAN+rVV10 with zero-point terms was off by 0.18 eV on average (8%), and missed our mark on the changes between like reactions (0.28 eV off, or about 100% of their mean size). On those molecules ωB97M-V (7%) and CCSD(T) (5%) met our marks. The highest step of one atom's removal didn't predict the measured activation energies of eight whole etches of Si and SiO₂, and missed our mark. Three of those, all by halogens or their atoms, had a stage for which no path to a stable product was found, and the other five were off by 0.8 eV on average (about 80%). These checks, and any counts of repeated searches, are from calculations in our DFT code, another code. The quickest 26 of 28 steps that were searched afresh in both codes had the same sort of outcome, though in one a search found only a part of the path. Their r²SCAN+rVV10 barriers and other energies differed by a mean 0.018 eV (under 2%), and by at most 0.05 eV but for two reaction energies (0.13 and 0.28 eV), whose searches probably found different products. The other 2 weren't compared.", "In a random 44 steps with a whole barrier, a harder search from another seed moved that by a mean 0.04 eV (3%), and lowered no highest saddle by over 0.05 eV, but in two it found only a barrier 0.3 or 0.5 eV (5 or 48%) higher. Of eight with a partial or stray path, it lowered one by 1.05 eV (75% of those barriers' mean). Of 11 with no barrier, it gave a saddle in one. ", "Energies are electronic ones, extrapolated to no smearing, with no zero-point, thermal or entropy terms and no spin–orbit coupling. They hold for this slab and coverage, and the slab's size wasn't varied for this case.", "A surface that earlier steps prepared may not be in its lowest form. "], "doubts": ["This is one patch of 1.5 nm² of one glass, whose sites differ from each other and from other patches'. It has strained small rings, and hollows about 5 Å deep."], "reacting_bonds": {"mechanism_searched": "The reacting Si atom gains F, and the O atom from which it parts gains PF₄.", "site_and_mechanism": "directly", "bonds_to_form": ["Si74–F106", "O78–P105"], "bonds_to_break": ["F106–P105", "Si74–O78"]}, "outcome": "One saddle was found on the path.", "values": [{"quantity": "barrier", "definition": "The energy of the saddle less that of the adsorbed complex. The path itself starts 0.08 eV above the latter, and no barrier between those two was calculated.", "eV": {"r²SCAN+rVV10": 1.23, "HSE06-D3(BJ)": 1.38, "rev-vdW-DF2": 1.29, "RPBE": 1.73, "ωB97M-V on a cluster": 1.26}, "agreement": "The slab's 3 methods with dispersion span 0.15 eV, or 12% of r²SCAN+rVV10's value.", "zero_point_term_to_add_eV": {"r²SCAN+rVV10": 0.01}}, {"quantity": "saddle's energy from the gas", "definition": "The energy of the saddle less that of the reactants apart. It's negative where the saddle lies below the gas's level.", "eV": {"r²SCAN+rVV10": 0.76, "HSE06-D3(BJ)": 1.03, "rev-vdW-DF2": 0.95, "RPBE": 2.13, "ωB97M-V on a cluster": 0.91}, "agreement": "The slab's 3 methods with dispersion agree on the sign, and span 0.27 eV, or 36% of r²SCAN+rVV10's value. RPBE, without dispersion, has the same sign as r²SCAN+rVV10.", "zero_point_term_to_add_eV": {"r²SCAN+rVV10": 0.03}}, {"quantity": "reverse barrier", "definition": "The energy of the saddle less that of the path's end.", "eV": {"r²SCAN+rVV10": 1.04, "HSE06-D3(BJ)": 1.17, "rev-vdW-DF2": 1.07, "RPBE": 1.47, "ωB97M-V on a cluster": 1.07}, "agreement": "The slab's 3 methods with dispersion span 0.13 eV, or 12% of r²SCAN+rVV10's value.", "zero_point_term_to_add_eV": {"r²SCAN+rVV10": 0.02}}, {"quantity": "largest rise", "definition": "Each method's own largest rise from one state to a later one, between the reactants and the products, among the states that it calculated. In r²SCAN+rVV10 it's from the adsorbed complex to the saddle.", "eV": {"r²SCAN+rVV10": 1.23, "HSE06-D3(BJ)": 1.38, "rev-vdW-DF2": 1.29, "RPBE": 2.13, "ωB97M-V on a cluster": 1.26}, "agreement": "The slab's 3 methods with dispersion span 0.15 eV, or 12% of r²SCAN+rVV10's value.", "zero_point_term_to_add_eV": {"r²SCAN+rVV10": 0.01}}, {"quantity": "adsorption energy", "definition": "The energy of the adsorbed complex less that of the reactants apart. It's negative where the gas binds, before it reacts. Only places near the reacting sites were searched.", "eV": {"r²SCAN+rVV10": -0.47, "HSE06-D3(BJ)": -0.35, "rev-vdW-DF2": -0.35, "RPBE": 0.39, "ωB97M-V on a cluster": -0.35}, "agreement": "The slab's 3 methods with dispersion agree on the sign, and span 0.12 eV, or 26% of r²SCAN+rVV10's value. RPBE, without dispersion, has the opposite sign to r²SCAN+rVV10.", "zero_point_term_to_add_eV": {"r²SCAN+rVV10": 0.02}}, {"quantity": "reaction energy", "definition": "The energy of the products apart less that of the reactants apart. It's negative where the step releases energy. The surface after was relaxed from this path's end, and may not be in its lowest form.", "eV": {"r²SCAN+rVV10": 0.09, "HSE06-D3(BJ)": 0.09, "rev-vdW-DF2": 0.07, "RPBE": 0.08, "ωB97M-V on a cluster": 0.07}, "agreement": "The slab's 3 methods with dispersion agree on the sign, and span 0.02 eV. RPBE, without dispersion, has the same sign as r²SCAN+rVV10.", "zero_point_term_to_add_eV": {"r²SCAN+rVV10": -0.01}}, {"quantity": "reaction energy to the lowest product found", "definition": "The same equation's energy, to the lowest product of a separate search over sites and conformers, which a learned potential proposed and DFT relaxed. No path to that product was calculated. This case's series take this value. Its route or site: directly. In it O78 is bonded to P105 and Si71; P105 is bonded to F107, F109, O78, F108 and F110.", "eV": {"r²SCAN+rVV10": -0.15, "HSE06-D3(BJ)": -0.14, "rev-vdW-DF2": -0.17, "RPBE": -0.13}, "agreement": "The slab's 3 methods with dispersion agree on the sign, and span 0.03 eV, or 20% of r²SCAN+rVV10's value. RPBE, without dispersion, has the same sign as r²SCAN+rVV10."}, {"quantity": "reaction energy before anything leaves", "definition": "The energy of the path's end less that of the reactants apart.", "eV": {"r²SCAN+rVV10": -0.28, "HSE06-D3(BJ)": -0.14, "rev-vdW-DF2": -0.13, "RPBE": 0.66, "ωB97M-V on a cluster": -0.17}, "agreement": "The slab's 3 methods with dispersion agree on the sign, and span 0.15 eV, or 54% of r²SCAN+rVV10's value. RPBE, without dispersion, has the opposite sign to r²SCAN+rVV10.", "zero_point_term_to_add_eV": {"r²SCAN+rVV10": 0.02}}, {"quantity": "desorption energy of what leaves", "definition": "The energy of the products apart less that of the path's end. It includes the surface's relaxation afterwards, and no barrier to it was searched for. In r²SCAN+rVV10 its surface after the step lies 0.24 eV above the lowest product found, so a better way to the gas may need up to that much less.", "eV": {"r²SCAN+rVV10": 0.37, "HSE06-D3(BJ)": 0.23, "rev-vdW-DF2": 0.19, "RPBE": -0.58, "ωB97M-V on a cluster": 0.24}, "agreement": "The slab's 3 methods with dispersion agree on the sign, and span 0.18 eV, or 49% of r²SCAN+rVV10's value. RPBE, without dispersion, has the opposite sign to r²SCAN+rVV10.", "zero_point_term_to_add_eV": {"r²SCAN+rVV10": -0.03}}], "rate_constants": {"about": "log₁₀ of rates in s⁻¹ over one saddle at one site, by harmonic transition-state theory. Each takes its method's energies, and r²SCAN+rVV10's quantum vibrations of the atoms that the zero-point terms cover, with those under 50 cm⁻¹ raised to that. The spread is that of the methods with dispersion. It isn't the whole error, since tunnelling, other paths, anharmonic motion and the other atoms' entropy are left out. None is given where a barrier is too low for the theory, or from a molecule that the method binds by under 3kT. They haven't been checked against measurements, and aren't rates of growth or etching.", "tables": [{"of": "From the gas over the saddle. It's for a free site and an ideal gas at 1 Torr, and holds while adsorbed molecules mostly desorb again. None is given where they would mostly fill the site.", "rates": [{"celsius": 25, "log10_per_second": {"r²SCAN+rVV10": -14.3, "HSE06-D3(BJ)": -18.9, "rev-vdW-DF2": -17.5, "RPBE": -37.4, "ωB97M-V on a cluster": -16.8}, "spread_in_decades": 4.6}, {"celsius": 250, "log10_per_second": {"r²SCAN+rVV10": -8.4, "HSE06-D3(BJ)": -11.0, "rev-vdW-DF2": -10.2, "RPBE": -21.6, "ωB97M-V on a cluster": -9.8}, "spread_in_decades": 2.6}, {"celsius": 600, "log10_per_second": {"r²SCAN+rVV10": -5.1, "HSE06-D3(BJ)": -6.6, "rev-vdW-DF2": -6.2, "RPBE": -13.0, "ωB97M-V on a cluster": -6.0}, "spread_in_decades": 1.5}]}, {"of": "From the adsorbed complex over the saddle. The molecule can desorb instead, so this doesn't rank gases by how readily they react.", "rates": [{"celsius": 25, "log10_per_second": {"r²SCAN+rVV10": -9.9, "HSE06-D3(BJ)": -12.5, "rev-vdW-DF2": -11.0, "RPBE": null, "ωB97M-V on a cluster": -10.4}, "spread_in_decades": 2.6}, {"celsius": 250, "log10_per_second": {"r²SCAN+rVV10": -1.0, "HSE06-D3(BJ)": -2.5, "rev-vdW-DF2": -1.6, "RPBE": null, "ωB97M-V on a cluster": -1.3}, "spread_in_decades": 1.5}, {"celsius": 600, "log10_per_second": {"r²SCAN+rVV10": 3.7, "HSE06-D3(BJ)": 2.8, "rev-vdW-DF2": 3.3, "RPBE": null, "ωB97M-V on a cluster": 3.5}, "spread_in_decades": 0.9}]}, {"of": "Backwards from the path's end over the saddle. The molecule can desorb instead, so this doesn't rank gases by how readily they react.", "rates": [{"celsius": 25, "log10_per_second": {"r²SCAN+rVV10": -6.6, "HSE06-D3(BJ)": -8.7, "rev-vdW-DF2": -7.2, "RPBE": null, "ωB97M-V on a cluster": -7.2}, "spread_in_decades": 2.1}, {"celsius": 250, "log10_per_second": {"r²SCAN+rVV10": 0.9, "HSE06-D3(BJ)": -0.3, "rev-vdW-DF2": 0.6, "RPBE": null, "ωB97M-V on a cluster": 0.6}, "spread_in_decades": 1.2}, {"celsius": 600, "log10_per_second": {"r²SCAN+rVV10": 4.9, "HSE06-D3(BJ)": null, "rev-vdW-DF2": null, "RPBE": null, "ωB97M-V on a cluster": null}}]}]}, "states": {"about": "All of these are r²SCAN+rVV10's, unless a key names another method. An atom's number is its place in the cell, and a bonded neighbour is any atom within about 1.3 times the sum of the covalent radii, which at a saddle can be a mere contact. Energies count from the surface before the step, with any arriving gas far away. An imaginary wavenumber is from DFT's curvature along a direction that the optimiser's model gave, so its size is roughly a lower limit. A slab's gap and edges are those of the whole thin slab at its k-points, surface states and underside included, so they aren't the material's own. Where a molecule has no bound empty level, its LUMO is a state of its box. The dipole is the whole cell's, and is positive where its positive end is on top. Bader's charges are from VASP's smooth valence density, in basins that critic2 found, and in tests lay up to 0.23 e from those of our DFT code (about 6% of Si's, and 10% of H's). ", "in_order": [{"state": "the surface before the step", "is": "a minimum", "lengths_Å": {"Si74–O78": 1.6}, "bonded_neighbours_Å": {"Si74": "F100 1.56, F103 1.57, F101 1.57, O78 1.60", "O78": "Si74 1.60, Si71 1.63"}, "bader_charges_e": {"Si74": 3.28, "O78": -1.62}, "gap_eV": {"r²SCAN+rVV10": 6.43, "HSE06-D3(BJ)": 7.52}, "band_edges_from_the_vacuum_eV": {"r²SCAN+rVV10": {"highest_filled": -8.19, "lowest_empty": -1.76}, "HSE06-D3(BJ)": {"highest_filled": -9.15, "lowest_empty": -1.62}}, "dipole_e_Å": -0.34, "angles_deg": {"Si74–O78–Si71": 142}}, {"state": "the arriving gas", "is": "a molecule of PF₅", "lengths_Å": {"F106–P105": 1.54}, "bonded_neighbours_Å": {"P105": "F106 1.54, F109 1.54, F108 1.54, F110 1.58, F107 1.58", "F106": "P105 1.54"}, "bader_charges_e": {"P105": 3.9, "F106": -0.78}, "homo_lumo_gap_eV": {"r²SCAN+rVV10": 9.72, "HSE06-D3(BJ)": 10.9}}, {"state": "the adsorbed complex", "is": "a minimum off the path, the lowest that was found with the gas whole, which may lie at another site", "energy_eV": -0.47, "lengths_Å": {"F106–P105": 1.57, "P105–O80": 2.38, "F109–Si79": 2.97}, "bonded_neighbours_Å": {"Si79": "O70 1.60, O98 1.61, O68 1.63, O80 1.69", "O80": "Si75 1.66, Si79 1.69", "P105": "F110 1.53, F106 1.57, F108 1.57, F109 1.58, F107 1.59", "F106": "P105 1.57", "F109": "P105 1.58"}, "bader_charges_e": {"Si79": 3.23, "O80": -1.59, "P105": 3.86, "F106": -0.78, "F109": -0.79, "sum over the atoms from the gas": -0.08}, "gap_eV": {"r²SCAN+rVV10": 6.3, "HSE06-D3(BJ)": 7.45}, "dipole_e_Å": -0.37}, {"state": "the path's start", "is": "a minimum", "energy_eV": -0.39, "lengths_Å": {"Si74–F106": 3.59, "O78–P105": 3.85, "F106–P105": 1.53, "Si74–O78": 1.6}}, {"state": "the saddle", "is": "a saddle", "energy_eV": 0.76, "lengths_Å": {"Si74–F106": 1.69, "O78–P105": 1.72, "F106–P105": 2.0, "Si74–O78": 1.97}, "angles_deg": {"P105–F106–Si74": 105, "O78–Si74–F106": 75, "F106–P105–O78": 73, "Si74–O78–P105": 105}, "bonded_neighbours_Å": {"Si74": "F103 1.57, F101 1.58, F100 1.59, F106 1.69, O78 1.97", "O78": "Si71 1.70, Si74 1.97, P105 1.72", "P105": "F108 1.55, F109 1.55, F107 1.58, F110 1.58, F106 2.00, O78 1.72", "F106": "Si74 1.69, P105 2.00"}, "bader_charges_e": {"Si74": 3.3, "O78": -1.57, "P105": 3.84, "F106": -0.81}, "gap_eV": {"r²SCAN+rVV10": 6.3, "HSE06-D3(BJ)": 7.46}, "dipole_e_Å": -0.48}, {"state": "the path's end", "is": "a minimum", "energy_eV": -0.28, "lengths_Å": {"Si74–F106": 1.57, "O78–P105": 1.55, "F106–P105": 3.4, "Si74–O78": 3.38}, "bonded_neighbours_Å": {"Si74": "F101 1.56, F103 1.57, F100 1.57, F106 1.57", "O78": "P105 1.55, Si71 1.67", "P105": "F109 1.54, F108 1.55, F110 1.61, F107 1.61, O78 1.55", "F106": "Si74 1.57"}, "bader_charges_e": {"Si74": 3.29, "O78": -1.55, "P105": 3.87, "F106": -0.83}, "gap_eV": {"r²SCAN+rVV10": 6.36, "HSE06-D3(BJ)": 7.46}, "dipole_e_Å": -0.22}, {"state": "the surface after the step", "is": "a minimum", "lengths_Å": {"O78–P105": 1.55}, "bonded_neighbours_Å": {"O78": "P105 1.55, Si71 1.67", "P105": "F109 1.54, F108 1.55, F110 1.61, F107 1.62, O78 1.55"}, "bader_charges_e": {"O78": -1.54, "P105": 3.86}, "gap_eV": {"r²SCAN+rVV10": 6.35, "HSE06-D3(BJ)": 7.44}, "band_edges_from_the_vacuum_eV": {"r²SCAN+rVV10": {"highest_filled": -7.93, "lowest_empty": -1.58}, "HSE06-D3(BJ)": {"highest_filled": -8.89, "lowest_empty": -1.45}}, "dipole_e_Å": -0.21}, {"state": "the leaving gas", "is": "a molecule of SiF₄", "lengths_Å": {"Si74–F106": 1.56}, "bonded_neighbours_Å": {"Si74": "F103 1.56, F101 1.56, F100 1.56, F106 1.56", "F106": "Si74 1.56"}, "bader_charges_e": {"Si74": 3.3, "F106": -0.82}, "homo_lumo_gap_eV": {"r²SCAN+rVV10": 10.5, "HSE06-D3(BJ)": 11.51}}]}, "structures": {"about": "Positions in Å of the reacting groups and the atoms that hold them, with the vacuum along +z. The minima and saddles are r²SCAN+rVV10's. The slab is periodic in its plane, so two bonded atoms may be printed a cell apart.", "the path's start": "Si71 10.73 0.34 14.54; Si74 8.84 0.88 16.88; O78 9.46 0.23 15.57; F100 7.79 -0.08 17.53; F101 9.98 1.11 17.94; F103 8.21 2.30 16.65; P105 10.72 -2.69 17.74; F106 10.13 -1.81 18.86; F107 11.55 -1.45 17.18; F108 9.93 -2.72 16.42; F109 12.04 -3.41 18.05; F110 9.91 -3.95 18.24", "the saddle": "Si71 11.14 0.42 14.46; Si74 9.00 1.97 16.51; O78 10.18 0.53 15.87; F100 7.74 2.70 17.15; F101 10.21 2.91 16.89; F103 8.66 2.19 14.99; P105 10.40 -0.50 17.24; F106 8.90 0.76 17.68; F107 11.31 0.62 17.88; F108 11.58 -1.35 16.71; F109 10.17 -1.12 18.65; F110 9.26 -1.43 16.66", "the path's end": "Si71 11.01 0.32 14.47; Si74 9.87 3.51 16.62; O78 10.01 0.23 15.81; F100 8.64 2.59 16.88; F101 9.67 4.82 17.45; F103 10.07 3.70 15.08; P105 10.09 -0.47 17.19; F106 11.14 2.76 17.18; F107 11.70 -0.38 17.27; F108 10.21 -2.01 17.28; F109 10.00 0.36 18.48; F110 8.48 -0.64 17.24"}, "run_times": ["search for the lowest product with the learned potential PET-MAD and D3(BJ), 3 runs (102 to 110 atoms): 469 to 700 s each on 16 vCPUs (AMD EPYC).", "relaxations with the learned potential PET-MAD and D3(BJ) (104 atoms): 685 s on 8 vCPUs (Intel Xeon).", "search for the step's paths with the learned potential PET-MAD and D3(BJ) (110 atoms): 4,608 s on 16 vCPUs (AMD EPYC).", "starts for a second search with the learned potential PET-MAD and D3(BJ) (110 atoms): 568 s on 8 vCPUs (Intel Xeon).", "searches for saddles and their ends with a learned potential, and not DFT (110 atoms): 73 s on one shared H100.", "single points on a second search's paths with the learned potential PET-MAD and D3(BJ) (110 atoms): 86 s on 4 vCPUs (AMD EPYC).", "first guesses at the step's saddles with the learned potential PET-MAD and D3(BJ) (110 atoms): 467 s on 16 vCPUs (AMD EPYC).", "relaxations with a learned potential, and not DFT (105 atoms): 21 s on one shared H100.", "checks of the proposed structures with the learned potential PET-MAD and D3(BJ) (110 atoms): 48 s on 8 vCPUs (Intel Xeon).", "single points of a molecule or a capped cluster in HSE06-D3(BJ), ωB97M-V, r²SCAN+rVV10, in a triple-zeta basis, in PySCF, 4 runs (5 to 10 atoms): 41 to 74 s each on 8 vCPUs (AMD EPYC, Intel Xeon).", "single points of a molecule or a capped cluster in HSE06-D3(BJ), ωB97M-V, r²SCAN+rVV10, in a triple-zeta basis, in PySCF, 3 runs (15 atoms): 111 to 120 s each on 16 vCPUs (AMD EPYC)."]}